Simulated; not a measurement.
{"formula": "NaCdPO4", "space_group": "Pnma", "property": "orbital make-up of the electronic states", "method": {"name": "r²SCAN, with Löwdin's projections of the states", "program": "our DFT code", "known_error": "In our tests on 61 crystals, our DFT code and VASP agreed within 0.05 eV on a centre and 1 point on a share nine times in ten, but another choice of orbitals often changes a share by 10 to 60% of itself, and typically moves a centre by 0.1 eV, or by 0.3 for an early metal's d and 0.7 for a metal's p."}, "notes": ["Our DFT code projects the states on free atoms' orbitals, made orthogonal by Löwdin's method, and our own script averages over energy, so counts and shares are approximate.", "A shell's centre is the mean energy of the middle 80% of its filled states, over all its element's atoms, and its marks are the means around their 10% and 90% points. Its count includes its share of the bonds, so a formally empty shell has one too.", "What a shell has below the lowest energy that is counted, as in the 2s bands of N, O and F, is left out, so its count can be short.", "In our tests against measurement (in arXiv:1505.05245 and arXiv:2007.11150), r²SCAN put the d states of Zn and Cd 1.6 to 3.2 eV too high.", "Energies are from the valence-band top, and states are counted down to −12 eV, or −17 for Cd 4d. A shell may have gaps between its marks, so its centre is a mean and needn't be a level. Weight in a distant band can pull a mark far out, and the centre too.", "The shares of the highest filled and the lowest empty state are means over any states that are degenerate with them. Those within 0.3 eV can differ, since a flatter band nearby can outweigh that state.", "The remaining notes are on the crystal's structure and ground state.", "The gap in r²SCAN is typically 20 to 30% too narrow, by our tests."], "caution": "Some of these results are doubtful; see the notes after them.", "values": {"filled_shells": {"Cd 4d": {"electrons_per_atom": 9.9, "centre_eV": -6.0, "lower_mark_eV": -6.8, "upper_mark_eV": -3.9}, "P 3p": {"electrons_per_atom": 1.1, "centre_eV": -4.73, "lower_mark_eV": -6.5, "upper_mark_eV": -2.7}, "O 2p": {"electrons_per_atom": 5.1, "centre_eV": -2.59, "lower_mark_eV": -6.2, "upper_mark_eV": -0.4}}, "shares_within_0.3_eV_of_the_valence_band_top_percent": {"O 2p": 92, "Cd 4d": 6, "the rest": 1}, "shares_within_0.3_eV_of_the_conduction_band_bottom_percent": {"O 2p": 5, "the rest": 95}, "shares_of_the_highest_filled_state_percent": {"O 2p": 92, "Cd 4d": 7, "the rest": 1}, "shares_of_the_lowest_empty_state_percent": {"O 2p": 2, "the rest": 98}}, "structure": {"cell": {"a": 10.86, "b": 6.512, "c": 5.042}, "sites": [["Na", "4a", 0, 0, 0], ["Cd", "4c", 0.2149, 0.25, 0.4825], ["P", "4c", 0.3975, 0.25, 0.9302], ["O", "4c", 0.0306, 0.25, 0.677], ["O", "4c", 0.3946, 0.25, 0.234], ["O", "8d", 0.1698, 0.5615, 0.3065]], "relaxed_in": "r²SCAN", "starting_structure": "a calculated one from the Materials Project"}, "ground_state": {"method": "r²SCAN", "program": "our DFT code", "energy_above_hull_meV_per_atom": 0, "magnetic_order": "none"}, "notes_on_the_results": {"notes": ["The rest of the states lies in shells that aren't named, such as most elements' outer s, or in no orbital, as between the atoms. At the conduction-band bottom it is so large that the named shells are a poor description. Most metals' empty p shells aren't projected on, so their neighbours' counts and shares take in part of that weight."]}, "run_times": {"this_property": ["Our DFT code, r²SCAN single point with density of states (28 atoms, 60 k-points, 495-point k-mesh for the density of states): 33 s on 16 vCPUs (AMD EPYC)."]}}